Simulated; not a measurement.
{"formula": "SiN2", "space_group": "Pa-3", "property": "relaxed structure and formation energy", "method": {"name": "r²SCAN", "program": "our DFT code", "known_error": "On compounds other than oxides and halides in our tests, it missed measured formation enthalpies by 0.06 eV per atom and volumes by 1.6% on average. Its competing phases and elements may have used one too. Put on one zero, their energies agreed within 0.13 meV per atom in nine of ten, but about one magnetic run in fifty ended in another state."}, "notes": ["A learned potential took the relaxation's first steps, and DFT finished it. No distortion of lower symmetry was looked for, except any that an order of spins or orbitals brings, so the crystal may be unstable against one.", "The hull is built from a list of measured and predicted phases of these elements, in the same method. Most of those were relaxed by a learned potential and then loosely by DFT, which in a few left the potential's cell as it was.", "The formation energy is relative to diamond Si and N₂ molecules.", "Our list of phases has no other structure of this formula, so none was compared.", "The gap in r²SCAN is typically 20 to 30% too narrow, by our tests."], "values": {"formation_energy_eV_per_atom": -0.626, "energy_above_hull_meV_per_atom": 375, "cohesive_energy_eV_per_atom": 5.37, "band_gap_eV": 5.75, "gap_is_direct": false, "least_direct_gap_eV": 6.36, "density_g_per_cm3": 4.26, "volume_Å3_per_atom": 7.29, "magnetic_order": "none", "dimensions_of_bonding": 3, "is_polar": false, "nearest_neighbours_Å": {"N–N": 1.47, "Si–N": 1.89}, "neighbours": {"Si": "6 N at 1.89 Å [SiN₆ octahedron]", "N": "1 N at 1.47 Å and 3 Si at 1.89 Å"}, "shortest_distances_of_other_pairs_Å": {"Si–Si": 3.14}, "lowest_mixture_of_other_formulas": [{"formula": "Si3N4", "space_group": "P6_3/m", "share_of_atoms": 0.778, "formation_energy_eV_per_atom": -1.283, "structure_is_from": "the Materials Project"}, {"formula": "N2", "space_group": "Pa-3", "share_of_atoms": 0.222, "formation_energy_eV_per_atom": -0.016, "structure_is_from": "the Materials Project"}], "energy_above_that_mixture_meV_per_atom": 375}, "structure": {"cell": {"a": 4.44}, "sites": [["Si", "4a", 0, 0, 0], ["N", "8c", 0.4043, 0.4043, 0.4043]], "relaxed_in": "r²SCAN", "before_relaxation": {"source": "a calculated one from the Open Quantum Materials Database", "space_group": "Pa-3", "cell": {"a": 4.441}, "sites": [["Si", "4a", 0, 0, 0], ["N", "8c", 0.4048, 0.4048, 0.4048]]}}, "repeats": [{"of": "relaxation and ground state", "report": ["VASP relaxed SiN₂ again in r²SCAN, from our DFT code's structure but with its own starting spins, with VASP's own PAW files and energies of the elements. Our DFT code's values are in brackets.", "It has space group Pa-3, with a = 4.440 Å (4.440 Å). The forces and stress were already within the tolerances, so nothing moved.", "Formation energy: −0.619 eV per atom (−0.626).", "Volume: 7.29 Å³ per atom (7.29).", "Gap: 5.76 eV (5.75)."], "run_times": {"this_calculation": ["The learned potential PET-OMat, finite-difference Hessian to precondition DFT's relaxation (12 atoms): 9 s on 4 vCPUs (Intel Xeon)."]}}], "notes_on_the_results": {"notes": ["No moments survive from a start with parallel spins.", "The band gap is indirect, from a point near k = (0.31, 0, 0) to a point near k = (0.26, 0.26, 0.26). The least direct gap lies at a point near k = (0.43, 0, 0). Here k is in the reciprocal axes of the conventional cell."]}, "run_times": {"relaxation_and_ground_state": ["Our DFT code, r²SCAN single point, 2 runs (12 atoms): 5 s (5×5×5 k-mesh, spin-polarised) and 5 s (432 k-points) on 4 vCPUs (Intel Xeon).", "Our DFT code, r²SCAN relaxation (12 atoms, 5×5×5 k-mesh, 6 steps): 5 s on 4 vCPUs (AMD EPYC).", "Our DFT code, r²SCAN single point with band energies, 2 runs (12 atoms, 5×5×5 k-mesh): 4 s (bands at 29 k-points) and 16 s (bands at 60 k-points) on 4 vCPUs.", "Together these used 2.3 vCPU-minutes."]}}